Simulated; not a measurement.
{"property": "how strain changes a hop's barrier", "host": "α-Al2O3", "formula": "Al2O3", "defect": "F on a site of O paired with a vacancy of O", "symbol": "F_O–v_O", "method": "Plane-wave PAW DFT, in a supercell of 190 sites with one k-point away from Γ, Gaussian smearing of 0.01 eV and no symmetry, at 0 K and without vibrations, dispersion or spin–orbit coupling. The starts are the lowest form and the highest saddle of the lowest path for long-range travel that a search with elastic bands had found in r²SCAN, without strain and with an older build. That path keeps the vacancy within 4.0 Å of the guest. r²SCAN relaxed the atoms to 0.005 eV/Å without strain, and to 0.01 at each strain of the series. The saddle, to twice those forces, came from a minimum-mode search that tested its curvature and order once but not its ends, and was mostly followed by relaxations across that mode and our own Newton steps along it. HSE06 and PBEsol each moved the atoms again, without strain. Each method has its own lattice and elastic constants, and its cutoff's middle is 570 eV in r²SCAN, 510 eV in HSE06 and 510 eV in PBEsol. Each relaxed cell was searched for lower electronic states. A strained one starts from the unstrained structure and magnetic order, so another form may come lower under strain. Dipoles come from the stress less the perfect supercell's, averaged over the defect's own symmetry. Charged formation energies have Kumagai and Oba's correction, with r²SCAN's static permittivity and its slope in the strain. Their dipoles take the band edge's own slope, in place of the program's estimated offset. A barrier is a plain difference of energies.", "known_error": "This kind missed its check against measurements. The main methods missed five measured migration volumes, all small, by 93% of their mean size on average. Only one was in a host with a gap, germanium, where r²SCAN has the right sign but over twice the size. No saddle's anisotropy was checked. A migration volume can depend on the supercell's size, mostly in oxides and Ge. In r²SCAN a larger supercell changed 13 of 77 migration volumes by over 10% and 0.5 Å³, with a median of 19% among those. Ten of them were among the 32 in oxides, and two among the five in Ge.", "definitions": "Strain and stress are positive in tension. The conventional cell's a lies along x and its b in the plane of x and y, and tensors are listed as xx, yy, zz, yz, xz and xy. The elastic dipole is minus the formation energy's slope in the strain, with the atoms' chemical potentials fixed. The relaxation volume is that energy's slope in the pressure, where 1 Å³ is 6.24 meV/GPa. It's the crystal's change of volume at a fixed number of sites. An atom's listed neighbours are only its nearest, and may leave out bonds that are over about a tenth longer. So these volumes and the series leave out the new site that a vacancy's atom may take elsewhere, which its formation volume and enthalpy would include. A charged defect's values depend on where its electrons go, and have the Fermi level tied to the valence band's top unless they name the conduction band. Where a strain splits either edge, dipoles and slopes take its mean. The barrier is the saddle's energy over the lowest form's, which needn't lie beside it, and leaves out the defect's formation. The migration dipole is the saddle's less the mean over the lowest form's orientations, and a positive migration volume means that pressure raises the barrier. Under biaxial strain the crystal is a film on the named plane with a free face, and under uniaxial stress a bar along the named direction with free sides, both by linear elasticity. Slopes are for the printed orientation under each equivalent plane or direction. The series takes at each sign the one that lowers the energy most, as if the defect could turn, and does so for the form and the saddle separately, so it gives the easiest copy of this hop, which needn't be enough for long-range travel. The barrier's slopes hold only while a strain splits the lowest form's orientations by less than kT.", "notes": ["The guest and the vacancy have formal charges of one sign, so the pair may not stay together.", "Another form lay within 0.15 eV of the lowest, and could fall below it under strain.", "At the charge +3: In the search this pair lay above its separated parts at every Fermi level, so it isn't bound, and would last only while they can't move.", "This charge needn't be the stable one at a given Fermi level."], "host_crystal": {"space_group": "R-3c", "a_b_c_Å": {"r²SCAN": [4.759, 4.759, 12.996], "HSE06": [4.753, 4.753, 12.98], "PBEsol": [4.774, 4.774, 13.014]}, "volume_per_atom_Å3": {"r²SCAN": 8.5, "HSE06": 8.46, "PBEsol": 8.56}, "bulk_modulus_GPa": {"r²SCAN": 255, "HSE06": 258, "PBEsol": 242}, "elastic_constants_in_r²SCAN_GPa": {"C11": 499, "C12": 162, "C13": 119, "C14": 22, "C24": -22, "C33": 503, "C44": 150, "C56": 22, "C66": 168}, "band_gap_eV": {"r²SCAN": 7.15, "HSE06": 8.17, "PBEsol": 6.04}, "gap_under_pressure_meV_per_GPa": {"r²SCAN": 49.6, "HSE06": 51.3, "PBEsol": 49.4}}, "lowest_form": {"charge": 3, "net_spin_μB": 0, "structure_in_r²SCAN": {"point_group_within_0.1_Å": "1", "in_words": "One F has 2 Al at 1.93 to 1.94 Å and 2 Al at 2.17 to 2.20 Å, and lies on a site of O, which in the perfect crystal has 4 neighbours at a mean 1.91 Å. A site of O, which in the perfect crystal has 4 neighbours at a mean 1.91 Å, is empty, with 4 Al at 2.14 to 2.15 Å from its middle.", "nearest_atoms_Å": ["F -0.86 -1.37 -1.08", "Al 0.00 -2.85 -0.17", "Al 0.00 0.10 -2.00", "Al -0.20 2.94 0.08", "Al 2.45 1.39 -0.37", "Al 2.45 1.35 2.53", "Al -0.20 -0.22 2.07", "Al -2.53 -1.40 0.30", "Al -2.53 -1.37 -2.50"]}, "Bader_charges_and_volumes_in_r²SCAN": "F -0.95 e and 10.6 Å³; the perfect host's Al +2.60 e and 3.1 Å³; the perfect host's O -1.73 e and 12.1 Å³", "elastic_dipole_eV": {"r²SCAN": [4.2, 1.1, 26.0, -5.6, 0.0, 0.3], "HSE06": [4.2, 1.0, 25.6, -5.8, 0.0, 0.3], "PBEsol": [4.3, 1.4, 25.9, -5.1, 0.0, 0.2]}, "relaxation_volume_Å3": {"r²SCAN": 6.9, "HSE06": 6.7, "PBEsol": 7.4}, "relaxation_volume_with_the_Fermi_level_at_the_conduction_band_Å3": {"r²SCAN": 30.7, "HSE06": 31.4, "PBEsol": 31.1}}, "saddle": {"charge": 3, "net_spin_μB": 0, "structure_in_r²SCAN": {"point_group_within_0.1_Å": "1", "in_words": "One F lies between the sites, with 1 Al at 1.77 Å. A site of O, which in the perfect crystal has 4 neighbours at a mean 1.91 Å, is empty, with 4 Al at 2.09 to 2.15 Å from its middle. A site of O, which in the perfect crystal has 4 neighbours at a mean 1.91 Å, is empty, with 4 Al at 2.07 to 2.19 Å from its middle.", "nearest_atoms_Å": ["F 0.09 0.13 0.05", "Al 0.14 -1.61 -0.23", "Al -0.06 1.53 2.00", "Al 0.22 1.53 -2.05", "Al -2.45 0.01 -2.53", "Al 2.65 0.01 0.04", "Al -2.43 -0.02 0.38", "Al -0.04 -1.50 2.55"]}, "Bader_charges_and_volumes_in_r²SCAN": "F -0.94 e and 12.7 Å³", "elastic_dipole_eV": {"r²SCAN": [9.4, 4.7, 27.2, -3.2, -7.5, 0.9], "HSE06": [9.3, 4.7, 26.9, -3.2, -7.6, 0.9], "PBEsol": [8.9, 4.7, 26.8, -2.9, -6.8, 0.8]}, "relaxation_volume_Å3": {"r²SCAN": 8.9, "HSE06": 8.8, "PBEsol": 9.2}, "relaxation_volume_with_the_Fermi_level_at_the_conduction_band_Å3": {"r²SCAN": 32.8, "HSE06": 33.4, "PBEsol": 33.0}}, "hop": {"largest_moves_between_its_ends": "F by (1.5, 0.0, 2.0) Å", "barrier_eV": {"r²SCAN": 1.55, "HSE06": 1.52, "PBEsol": 1.42}, "migration_dipole_eV": {"r²SCAN": [6.7, 2.0, 1.2, -3.2, -7.5, 0.9], "HSE06": [6.7, 2.1, 1.3, -3.2, -7.6, 0.9], "PBEsol": [6.0, 1.8, 0.8, -2.9, -6.8, 0.8]}, "migration_volume_Å3": {"r²SCAN": 2.0, "HSE06": 2.0, "PBEsol": 1.8}, "slopes_of_the_barrier": {"meV_per_%_of_biaxial_strain": {"(0 0 1)": {"r²SCAN": -81, "HSE06": -81, "PBEsol": -74}}, "meV_per_%_of_strain_under_uniaxial_stress": {"[1 0 0]": {"r²SCAN": -65, "HSE06": -64, "PBEsol": -58}, "[0 1 0]": {"r²SCAN": 12, "HSE06": 12, "PBEsol": 10}, "[1 1 0]": {"r²SCAN": -33, "HSE06": -33, "PBEsol": -30}}}, "classical_rates_with_an_assumed_prefactor_of_1e13_per_s": {"at_400_°C": {"log10_of_hops_per_s": {"r²SCAN": 1.4, "HSE06": 1.6, "PBEsol": 2.3}, "factor_at_1_GPa_of_pressure": {"r²SCAN": 0.8, "HSE06": 0.8, "PBEsol": 0.82}, "range_of_the_methods_in_decades": 1.0}, "at_1000_°C": {"log10_of_hops_per_s": {"r²SCAN": 6.8, "HSE06": 7.0, "PBEsol": 7.4}, "factor_at_1_GPa_of_pressure": {"r²SCAN": 0.89, "HSE06": 0.89, "PBEsol": 0.9}, "range_of_the_methods_in_decades": 0.5}}}, "agreement_of_the_methods": "Each of the defect's volumes and slopes has 3 methods. Of the 9 that aren't close to zero, they agree on every sign, and their range is a median 9% of the largest size.", "series_in_r²SCAN": {"hydrostatic_pressure": {"volume_change_%": [-1.5, 0.0, 1.5], "pressure_GPa": [3.96, 0.0, -3.71], "lowest_form": {"mean_distance_from_F_to_its_2_nearest_Al_Å": [1.923, 1.934, 1.945], "mean_distance_from_an_empty_site_of_O_to_its_neighbours_Å": [2.133, 2.149, 2.165]}, "saddle": {"mean_distance_from_F_to_its_1_nearest_Al_Å": [1.772, 1.771, 1.77], "mean_distance_from_an_empty_site_of_O_to_its_neighbours_Å": [2.104, 2.12, 2.137]}, "barrier_eV": [1.602, 1.554, 1.504]}, "biaxial_strain_on_(0 0 1)": {"strain_%": [-2.0, -1.0, 0.0, 1.0, 2.0], "stress_GPa": [-12.97, -6.27, 0.0, 5.85, 11.31], "volume_change_per_unit_strain": 1.53, "lowest_form": {"mean_distance_from_F_to_its_2_nearest_Al_Å": [1.91, 1.922, 1.934, 1.946, 1.959], "mean_distance_from_an_empty_site_of_O_to_its_neighbours_Å": [2.116, 2.132, 2.149, 2.165, 2.182]}, "saddle": {"mean_distance_from_F_to_its_1_nearest_Al_Å": [1.753, 1.762, 1.771, 1.78, 1.789], "mean_distance_from_an_empty_site_of_O_to_its_neighbours_Å": [2.09, 2.105, 2.12, 2.136, 2.152]}, "barrier_eV": [1.708, 1.633, 1.554, 1.471, 1.385]}, "uniaxial_stress_along_[1 0 0]_unless_another_is_named": {"strain_%": [-1.0, 0.0, 1.0], "stress_GPa": [-4.31, 0.0, 4.23], "volume_change_per_unit_strain": 0.54, "lowest_form": {"direction": ["[0 1 0]", null, "[1 0 0]"], "mean_distance_from_F_to_its_2_nearest_Al_Å": [1.925, 1.934, 1.927], "mean_distance_from_an_empty_site_of_O_to_its_neighbours_Å": [2.144, 2.149, 2.157]}, "saddle": {"direction": ["[0 1 0]", null, "[1 0 0]"], "mean_distance_from_F_to_its_1_nearest_Al_Å": [1.765, 1.771, 1.769], "mean_distance_from_an_empty_site_of_O_to_its_neighbours_Å": [2.116, 2.12, 2.127]}, "barrier_eV": [1.562, 1.554, 1.516]}}, "run_times": ["r²SCAN relaxation and search for lower states of the perfect supercell, in the DFT code (190 atoms): 118 s on 8 vCPUs (AMD EPYC).", "r²SCAN relaxation and search for lower states, in the DFT code (189 atoms): 169 s on 8 vCPUs (Intel Xeon).", "r²SCAN relaxations and searches for lower states under strain of the perfect supercell, in the DFT code, 4 runs (190 atoms): 194 to 291 s each on 8 vCPUs (AMD EPYC).", "r²SCAN relaxations and searches for lower states under strain, in the DFT code (189 atoms): 1,272 s on 8 vCPUs (Intel Xeon).", "r²SCAN saddle search and search for lower states, in the DFT code (189 atoms): 716 s on 8 vCPUs (Intel Xeon).", "r²SCAN saddle searches and searches for lower states under strain, in the DFT code (189 atoms): 763 s on 8 vCPUs (AMD EPYC).", "HSE06 relaxation and search for lower states of the perfect supercell, in the DFT code (190 atoms): 35 s on one H200.", "HSE06 relaxation and search for lower states, in the DFT code (189 atoms): 22 s on one H200.", "HSE06 saddle search and search for lower states, in the DFT code (189 atoms): 22 s on one H200.", "PBEsol relaxation and search for lower states of the perfect supercell, in the DFT code (190 atoms): 55 s on 8 vCPUs (AMD EPYC).", "PBEsol relaxation and search for lower states, in the DFT code (189 atoms): 90 s on 8 vCPUs (Intel Xeon).", "PBEsol saddle search and search for lower states, in the DFT code (189 atoms): 74 s on 8 vCPUs (AMD EPYC)."]}